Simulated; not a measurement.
{"formula": "Ge2SeS", "space_group": "Pmc2_1", "property": "lattice thermal conductivity", "of": {"temperature_K": 600}, "method": {"name": "the phonons' Boltzmann equation with three-phonon, four-phonon and isotope scattering, and wave-like tunnelling between branches, on forces from r²SCAN+rVV10", "program": "The DFT code, phono3py 4.13 and FourPhonon 1.3, with our own scripts for the force constants", "known_error": "In our test of r²SCAN+rVV10 near 300 K on 14 crystals of layers or chains, and none of molecules, it was typically a factor of 1.4 from the measured value, and mostly too high."}, "notes": ["Se and S are ordered here on sites with like surroundings, over which a real sample may mix them at random. The conductivity is the ordered model's. Scattering by disorder is left out, so the disordered alloy's may be several times lower, above all where it mixes unlike masses.", "The conductivity is a mean over directions, for the perfect lattice as it is at 0 K, whether or not that survives to this temperature.", "The force constants were fitted to the forces in 178 randomly displaced supercells, with Born charges found by perturbation theory with r²SCAN.", "Across weak bonds the value is the least sure: in three layered crystals, other random supercells moved it by 11 to 24%, and the ratio of the best direction to the worst by up to 37%.", "The strongest bonds set the cubic forces' share, which says little of a loosely held atom.", "The carriers' medians are weighted by the heat that each mode carries, and that of the free path needn't be the product of the other two. These medians follow whichever modes still carry the heat, so more scattering can raise them.", "The carriers' speed along a direction is only its part that way, and the figures that name no direction are of the mean.", "Branches are counted from the lowest at each wavevector.", "The phonons' mesh has 1,275 wavevectors, and a listed mode's share of the heat is that of all its equivalent wavevectors together. The modes nearest Γ also stand for the longer waves that the mesh misses, so their shares, and those of the lowest frequencies, depend on the mesh. The four-phonon rates are sampled at random, so the lifetime and share of a mode that is scattered mostly that way can be far off.", "Tunnelling between branches is in the conductivity, and is left out of the shares of the heat and of the medians. Tunnelling isn't calculated again for any figure in grains, with one isotope or without four-phonon scattering.", "The grains' walls are taken to scatter every phonon.", "Wavevectors q are in the reciprocal axes of the conventional cell.", "The remaining notes are on the crystal's structure and ground state.", "The gap in r²SCAN+rVV10 is typically 20 to 30% too narrow, by our tests."], "values": {"conductivity_W_per_m_K": 2.3, "conductivity_by_axis_W_per_m_K": {"a": 4.4, "b": 1.6, "c": 0.8}, "isotopically_pure_conductivity_W_per_m_K": 2.3, "conductivity_in_100_nm_grains_W_per_m_K": 1.9, "lattice_thermal_diffusivity_mm2_per_s": 1.3, "isochoric_heat_capacity_MJ_per_m3_K": 1.82, "heat_carriers": {"median_free_path_nm": 13, "median_speed_km_per_s": 1.9, "median_lifetime_ps": 6.3, "percent_of_heat_capacity_that_carries_half_the_heat": 2.3}, "heat_carriers_along_the_best_direction": {"median_speed_km_per_s": 1.8, "median_lifetime_ps": 5.4, "percent_of_heat_capacity_that_carries_half_the_heat": 2.0}, "heat_carriers_along_the_worst_direction": {"median_speed_km_per_s": 1.4, "median_lifetime_ps": 15, "percent_of_heat_capacity_that_carries_half_the_heat": 0.21}, "frequency_below_which_heat_is_carried_cm-1": {"50%": 50, "90%": 107}, "percent_of_heat_by_frequency_cm-1": {"0 to 20": 13, "20 to 40": 24, "40 to 60": 23, "60 to 80": 16, "80 to 100": 10, "100 to 120": 6, "120 to 140": 2, "over 140": 5}, "percent_of_heat_by_branch": {"1": 19, "2": 18, "3": 16, "4": 6, "5": 14, "6": 8, "7 to 24": 19}, "modes_that_carry_the_most_heat": [{"branch": 3, "at": "q = (1/17, 0, 0)", "equivalent_wavevectors": 2, "frequency_cm-1": 23, "speed_km_per_s": 4.3, "lifetime_ps": 35, "percent_of_heat": 2.0}, {"branch": 3, "at": "q = (1/17, 1/15, 1/5)", "equivalent_wavevectors": 8, "frequency_cm-1": 36, "speed_km_per_s": 3.6, "lifetime_ps": 12, "percent_of_heat": 1.7}, {"branch": 2, "at": "q = (1/17, 0, 0)", "equivalent_wavevectors": 2, "frequency_cm-1": 17, "speed_km_per_s": 3.1, "lifetime_ps": 47, "percent_of_heat": 1.4}, {"branch": 3, "at": "q = (1/17, 0, 1/5)", "equivalent_wavevectors": 4, "frequency_cm-1": 29, "speed_km_per_s": 3.6, "lifetime_ps": 18, "percent_of_heat": 1.4}, {"branch": 3, "at": "q = (1/17, 1/15, 0)", "equivalent_wavevectors": 4, "frequency_cm-1": 33, "speed_km_per_s": 4.3, "lifetime_ps": 14, "percent_of_heat": 1.4}, {"branch": 3, "at": "q = (0, 1/15, 0)", "equivalent_wavevectors": 2, "frequency_cm-1": 14, "speed_km_per_s": 2.8, "lifetime_ps": 45, "percent_of_heat": 1.2}, {"branch": 2, "at": "q = (0, 1/15, 0)", "equivalent_wavevectors": 2, "frequency_cm-1": 14, "speed_km_per_s": 2.8, "lifetime_ps": 45, "percent_of_heat": 1.2}, {"branch": 3, "at": "q = (0, 0, 1/5)", "equivalent_wavevectors": 2, "frequency_cm-1": 19, "speed_km_per_s": 3.0, "lifetime_ps": 31, "percent_of_heat": 1.1}], "heat_capacity_weighted_anharmonic_linewidth_percent_of_frequency": 3.0, "cubic_forces_at_classical_thermal_displacements_percent_of_harmonic": 26, "four_phonon_percent_of_heat_carrying_phonons_scattering": 18, "tunnelling_percent_of_conductivity": 6}, "structure": {"cell": {"a": 3.703, "b": 4.499, "c": 10.748}, "sites": [["Ge", "2a", 0, 0.1086, 0], ["Ge", "2b", 0.5, 0.3558, 0.2485], ["Se", "2a", 0, 0.2617, 0.7685], ["S", "2b", 0.5, 0.2392, 0.4682]], "relaxed_in": "r²SCAN+rVV10", "starting_structure": "a calculated one from the Materials Project"}, "ground_state": {"method": "r²SCAN+rVV10", "program": "dft", "energy_above_hull_meV_per_atom": 31, "magnetic_order": "none"}, "notes_on_the_results": {"notes": ["The conductivity would be 25% higher without four-phonon scattering, and 5% lower in the relaxation-time approximation.", "Our own correction for the longest sound waves, which phono3py's mesh samples poorly, gives 7% of the conductivity.", "A separate calculation of its harmonic spectrum, by frozen waves, found no imaginary mode at its own wavevectors."]}, "run_times": {"this_property": ["Drawing of randomly displaced supercells: 1 s on 4 vCPUs (AMD EPYC).", "r²SCAN+rVV10 single point, 144 runs: from 7 s (32 atoms, 2×2×2 k-mesh) to 21 s (40 atoms, 18 k-points) on 16 vCPUs (AMD EPYC), summing to 28 min.", "r²SCAN+rVV10 single point, 38 runs (24 atoms, 12 k-points): 11 to 23 s each on 4 vCPUs (AMD EPYC), summing to 12 min.", "r²SCAN DFPT permittivity and Born charges with their ground state (8 atoms, 120 k-points, 360-point k-mesh for the density and further k-points of its own for the field's response): 6.0 min on 4 vCPUs (Intel Xeon Platinum 8488C).", "phono3py and FourPhonon, phonon Boltzmann transport with three-phonon scattering and randomly sampled four-phonon processes, after a fit of force constants to given forces (8 atoms, 1,275 three-phonon q-points): 2.5 min on 16 vCPUs (Intel Xeon).", "Together these used 9.2 vCPU-hours."]}}